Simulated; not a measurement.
{"formula": "Li4Y3BiS8", "space_group": "R-3m", "property": "electric field gradients and quadrupole couplings", "method": {"name": "r²SCAN", "program": "dft", "known_error": "In our tests on 74 crystals, 83 quadrupole couplings of various elements lay typically 10% from the measured ones, and within 25% four times in five, though small ones can be far off."}, "notes": ["The gradients are for atoms at rest. Vzz is the tensor's principal value of largest size. A coupling is the size of eQVzz/h, for the isotope's tabulated quadrupole moment Q (Stone, IAEA, INDC(NDS)-0833, 2021, and for Bi arXiv:2503.19488). A site's number counts its element's sites in the structure's order. The gradients are calculated with harder PAW data than usual, which can change the gradients at elements other than Bi by about a tenth.", "Spin–orbit coupling is left out, which can move the gradients at and beside Bi. In our tests it moved some heavy elements' by next to nothing, and Bi's in Bi₂Se₃ by over half.", "The remaining notes are on the crystal's structure and ground state.", "Without spin–orbit coupling, the gap in r²SCAN of a compound of Pb, Bi or Po can be far wider than the real one, as it is in PbTe and Bi₂Te₃.", "With spin–orbit coupling a gap in r²SCAN is usually too narrow, so it needn't be nearer the real one than the gap without."], "values": {"sites": {"Li1": {"Vzz_1e21_V_per_m2": 0.015, "asymmetry": 0.0, "isotope": "7Li", "quadrupole_coupling_size_MHz": 0.014, "highest_NQR_line_MHz": 0.007}, "Li2": {"Vzz_1e21_V_per_m2": 0.022, "asymmetry": 0.32, "isotope": "7Li", "quadrupole_coupling_size_MHz": 0.021, "highest_NQR_line_MHz": 0.011}, "Y": {"Vzz_1e21_V_per_m2": -0.88, "asymmetry": 0.79}, "Bi": {"Vzz_1e21_V_per_m2": -1.42, "asymmetry": 0.0, "Vzz_axis": "along c", "isotope": "209Bi", "quadrupole_coupling_size_MHz": 14.5, "highest_NQR_line_MHz": 2.41}, "S1": {"Vzz_1e21_V_per_m2": -0.5, "asymmetry": 0.0, "isotope": "33S", "quadrupole_coupling_size_MHz": 0.84, "highest_NQR_line_MHz": 0.42}, "S2": {"Vzz_1e21_V_per_m2": 5.21, "asymmetry": 0.09, "isotope": "33S", "quadrupole_coupling_size_MHz": 8.74, "highest_NQR_line_MHz": 4.38}}}, "structure": {"cell": {"a": 7.86, "c": 18.608}, "sites": [["Li", "3a", 0, 0, 0], ["Li", "9e", 0.5, 0, 0], ["Y", "9d", 0.5, 0, 0.5], ["Bi", "3b", 0, 0, 0.5], ["S", "6c", 0, 0, 0.2494], ["S", "18h", 0.1637, 0.8363, 0.0823]], "relaxed_in": "r²SCAN", "starting_structure": "a calculated one from the Alexandria database"}, "ground_state": {"method": "r²SCAN", "program": "dft", "energy_above_hull_meV_per_atom": 3, "magnetic_order": "none"}, "notes_on_the_results": {"notes": ["By Löwdin's projections, Bi's p orbital along the axis of Vzz holds 0.71 electrons, and the two across it 0.70 each on average. These counts move charge from anions to cations, so they compare only between sites with like neighbours, and to about 0.03 electron. In our tests an imbalance of under 0.2 electron followed the gradient poorly."]}, "run_times": {"this_property": ["r²SCAN single point with electric field gradients (16 atoms, 5×5×5 k-mesh, 800 eV cutoff): 34 s on 4 vCPUs (Intel Xeon).", "r²SCAN single point (16 atoms, 5×5×5 k-mesh): 23 s on 4 vCPUs (Intel Xeon).", "Together these used 3.8 vCPU-minutes."]}}